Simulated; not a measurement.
{"formula": "NaAlBr4", "space_group": "Pnma", "property": "spin–orbit splittings at the band edges", "method": {"name": "r²SCAN with spin–orbit coupling", "program": "dft", "known_error": "In our tests on 11 semiconductors with no atom heavier than tellurium, r²SCAN's split-off energies were typically 5% under the measured ones (in Carrier and Wei, arXiv:cond-mat/0403409), while its gaps are usually too narrow, and its spin splittings have had only one test against measurement (Sakano et al., arXiv:1205.3005)."}, "notes": ["The bands, and so the gap, were made self-consistent with spin–orbit coupling, with no atom moved.", "The crystal has an inversion, which with time reversal keeps every level twofold, so no band's spins are split.", "The remaining notes are on the crystal's structure and ground state.", "The gap of a halide in r²SCAN+rVV10 is typically 25 to 35% too narrow, by our tests."], "values": {"r²SCAN_gap_without_the_coupling_eV": 4.98, "r²SCAN_gap_with_the_coupling_eV": 4.93, "valence_top_at": "Γ", "conduction_bottom_at": "Γ", "valence_spin_splitting_meV": 0, "valence_spin_splitting_coefficient_α_eV_Å": 0, "conduction_spin_splitting_meV": 0, "conduction_spin_splitting_coefficient_α_eV_Å": 0}, "structure": {"cell": {"a": 13.685, "b": 7.378, "c": 7.338}, "sites": [["Na", "4c", 0.1535, 0.25, 0.0488], ["Al", "4c", 0.3993, 0.25, 0.298], ["Br", "4c", 0.0361, 0.25, 0.3818], ["Br", "4c", 0.4466, 0.25, 0.6007], ["Br", "8d", 0.1991, 0.5014, 0.7348]], "relaxed_in": "r²SCAN+rVV10", "starting_structure": "a calculated one from the Materials Project"}, "ground_state": {"method": "r²SCAN+rVV10", "program": "dft", "energy_above_hull_meV_per_atom": 0, "magnetic_order": "none"}, "notes_on_the_results": {"notes": ["Without the coupling, neither edge is a threefold level that lies clear of the other bands, so no split-off energy is given."]}, "run_times": {"this_property": ["r²SCAN single point (24 atoms, 18 k-points): 27 s on 4 vCPUs (Intel Xeon).", "r²SCAN single point (24 atoms, 75 k-points): 14 s on 16 vCPUs (Intel Xeon).", "r²SCAN single point with band energies (24 atoms, 18 k-points, bands at 22 k-points): 11 s on 16 vCPUs (Intel Xeon).", "r²SCAN single point with band energies (24 atoms, 18 k-points, bands at 4 k-points): 47 s on 4 vCPUs (Intel Xeon).", "r²SCAN+SOC single point with band energies (24 atoms, 18 k-points, with a search for the band edges over many further k-points): 32 s on 16 vCPUs (Intel Xeon).", "Together these used 20 vCPU-minutes."]}}